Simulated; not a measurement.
{"film": "amorphous In–Ga–Zn oxide (In:Ga:Zn = 1:1:2)", "defect": "one added H", "method": "Plane-wave PAW DFT in VASP 6.6.1, with the potentials In_d, Ga_d_GW, Zn, O and H, at 450 eV, in a periodic amorphous cell of about 72 metal atoms, made self-consistent at the one k-point (¼, ¼, ¼). Each run begins with a rough one in PBEsol, which in a charged cell gives a BRMIX warning, as it starts from neutral atoms. Every run is a single point at a structure that r²SCAN relaxed in our DFT code, in a cell that a learned potential had quenched. A defect's structure is a minimum from a search about one site. It needn't be the lowest there, nor its charge the stable one. The cell has one defect for about 100 O, and a uniform background cancels any charge. Its O are matched to the perfect film's by the least movement, which also names any vacant site, and a distance from the defect is from the nearest of that site and its H. r²SCAN and LAK are meta-GGAs, and HSE06 is a screened hybrid. A shift is a core electron's binding energy, as XPS sees it, less its element's mean in the perfect cell. An initial-state shift has no hole, and is that of the depth of r²SCAN's 1s level, for the metals too. A shift with the hole comes from the cost in total energy of taking an electron from one atom's O 1s, In 3d, Ga 2p or Zn 2p shell and out of the cell, while the valence electrons relax, without spin, and the atoms and the other core electrons are held. That cost less the 1s level's depth is set against its mean over eight O, or two atoms of that metal, drawn at random from the perfect cell, and the difference is added to the initial-state shift. A defect's cell is aligned with the perfect one on the levels of the half of the atoms that lie furthest from the defect. The atoms described are any hydroxyl's O, the nearest metal to any H on metal and, where electrons are trapped, the nearby metal or pair of metals whose spheres gain most s electrons in r²SCAN. Beside an H, those must also match the metals that hold the electrons in our DFT code. If that leaves no O or no metal, the most changed one is added, which is that within 4 Å whose 1s level the defect moves most, up or down. In, Ga and Zn count as bonded to O within 2.65, 2.35 and 2.5 Å, and to H within 2.45, 2.2 and 2.25, and H to O within 1.3.", "film's_making": "The film is modelled by 8 cubic, periodic and stoichiometric cells of 162 atoms, with no surface and no hydrogen of their own. A learned potential cooled each from a melt, at 30 K/ps from 1,900 to 700 K, at no pressure. Most compositions were cooled more slowly, but those like this one then tend to crystallise. r²SCAN relaxed the cells to zero pressure, though a cube keeps a shear stress of about 1 GPa, and aged them: it put a vacancy (neutral, and +2) or a proton at each O, or a hydride beside each metal atom, relaxed, undid that and relaxed again, and kept any form that was over 0.04 eV lower with no O–O or metal–metal bond. A wider search can still find lower ones. A sputtered or ALD film isn't made so, and its structure may differ.", "known_errors": "An initial-state shift can have the wrong sign beside a defect: in our first 450 or so defects, r²SCAN's hole added 0.4 to 1.0 eV at a hydroxyl, and took 0.3 to 1.0 eV from a metal with trapped electrons, 0.2 ± 0.1 from a hydride's metal and 0.1 ± 0.2 from an O beside a vacancy. Beside a charged defect that was alone, with no free carriers, the shifts would be roughly 0.2 eV higher for each positive charge and lower for each negative one, which can be 100% of them, and that isn't added. The few drawn atoms leave the zero of the shifts with a hole unsure by about 0.04 eV, or 8% of a shift of 0.5 eV. In five defects' cells, a cutoff of 600 eV or four k-points moved r²SCAN's shifts by at most 0.01 eV, or 2% of their mean size. Between gases, such shifts were within about 5% of those of PySCF with all electrons, though each metal had only two or three gases. No larger cell was tried, and no second code has repeated a film.", "lab_check": "Against hydroxyls' measured O 1s shifts in eight crystalline hydroxides and oxyhydroxides, r²SCAN's were 14% (0.16 eV) off on average, mostly too small, which passes our bar of 25%. LAK's and HSE06's were 12% off. In amorphous InGaZnO₄, ZnGa₂O₄ and ZnAl₂O₄, seven separations of O 1s from a metal's line, less the same in that metal's own oxide, were 92% (0.23 eV) off in r²SCAN, which misses that bar, though the sources themselves scatter by 0.1 to 0.3 eV. The shifts of metal–metal bonds in GaSe and InSe had the right sign and were 33% too small, but are too few for a test. No shift at a vacancy or a hydride was checked.", "series": "XPS shifts: added H atoms in amorphous In–Ga–Zn oxide (In:Ga:Zn = 1:1:2)", "cell": {"name": "cell 4, site 83", "atoms_with_no_defect": "In18 Ga18 Zn36 O90", "side_Å": 12.73, "film's_density_g/cm³": 5.67}, "charge": "−1", "hydrogen_is": "a hydroxyl", "atoms_within_4_Å_of_the_defect_or_described_below,_by_their_numbers_in_this_cell,_xyz_in_Å": "H 162: 0.00 0.00 0.00; O 119: 0.73 -0.28 -0.56; Ga 23: 2.37 0.06 0.31; O 78: -1.04 -2.39 0.15; O 88: 1.80 1.66 0.95; In 10: 0.26 -2.15 -1.50; O 151: -1.86 1.94 0.00; O 83: -1.69 -0.32 -2.15; Zn 64: 1.24 2.49 -0.75; Ga 25: -2.79 0.74 -1.08; O 93: 0.53 1.91 -2.58; Ga 30: -0.36 0.45 -3.22; Ga 21: -2.68 -1.89 0.73; O 80: 2.91 -1.02 1.67; Ga 33: -1.89 2.54 1.70; O 131: -2.47 -1.12 2.40; O 75: -0.39 2.33 2.80; O 120: -3.64 -0.57 -0.11; O 157: 0.73 -1.06 -3.48; O 132: 3.65 -0.31 -0.94; In 12: 2.35 -3.93 -2.05", "about_this_form": ["A wider search in r²SCAN has since found a lower form at this site and charge.", "Its H is bonded as at charge +1, and metals nearby trap the two further electrons. Except in Ga-rich films with no In, such forms nearly always lie over their site's form at +1 in HSE06, even with the Fermi level at the conduction edge.", "The film doesn't go back once this defect is undone, so its changes include a lasting rearrangement."], "atoms": [{"line": "O 1s of atom 119", "is": "a hydroxyl's O", "neighbours_(and_how_many_O_each_metal_has)": "Ga at 1.88 Å (4 O), In at 2.15 Å (4 O); H at 0.966 Å", "from_the_defect_Å": 0.97, "in_the_perfect_film": "Ga at 1.90 Å (4 O), In at 2.09 Å (6 O), In at 2.09 Å (5 O)", "moved_from_there_Å": 2.25, "initial-state_shift_in_r²SCAN_eV": 0.86, "of_which_the_change_from_the_perfect_film_eV": 1.13, "shift_with_the_hole_eV": {"r²SCAN": 1.6, "LAK": 1.72, "HSE06": 1.64}}, {"line": "In 3d of atom 10", "is": "a metal with a share of the trapped electrons", "neighbours": "O at 2.10, 2.15, 2.19 and 2.31 Å; nearest metal In at 2.80 Å", "from_the_defect_Å": 2.64, "in_the_perfect_film": "O at 2.06, 2.09, 2.20, 2.21, 2.28 and 2.29 Å; nearest metal Ga at 2.90 Å", "moved_from_there_Å": 0.73, "s_electrons_gained_in_r²SCAN": 0.12, "initial-state_shift_in_r²SCAN_eV": 0.12, "of_which_the_change_from_the_perfect_film_eV": 0.34, "shift_with_the_hole_eV": {"r²SCAN": -0.4, "LAK": -0.43, "HSE06": -0.43}}, {"line": "In 3d of atom 12", "is": "a metal with a share of the trapped electrons", "neighbours": "O at 2.14, 2.15, 2.29 and 2.31 Å; nearest metal In at 2.80 Å", "from_the_defect_Å": 5.02, "in_the_perfect_film": "O at 2.04, 2.09, 2.11, 2.23 and 2.30 Å; nearest metal Zn at 3.06 Å", "moved_from_there_Å": 0.23, "s_electrons_gained_in_r²SCAN": 0.11, "initial-state_shift_in_r²SCAN_eV": 0.21, "of_which_the_change_from_the_perfect_film_eV": 0.13, "shift_with_the_hole_eV": {"r²SCAN": -0.32, "LAK": -0.37, "HSE06": -0.35}}], "other_atoms_within_4_Å": {"columns": "the atom (and its neighbours), its distance from the defect in Å, its initial-state shift in r²SCAN, and the change in that from the perfect film, in eV", "rows": ["Ga 23 (4 O) 2.39 0.01 0.38", "O 78 (InGaZn) 2.61 -0.31 -0.14", "O 88 (InGaZn) 2.63 -0.28 0.09", "O 151 (Ga2Zn) 2.69 0.12 -0.03", "O 83 (Ga2Zn, was InGa2Zn) 2.76 0.24 -0.54", "Zn 64 (4 O) 2.89 0.00 -0.20", "Ga 25 (4 O) 3.08 0.15 -0.13", "O 93 (InGaZn, was InGaZn2) 3.25 -0.06 -0.43", "Ga 30 (4 O) 3.28 0.07 -0.27", "Ga 21 (4 O) 3.36 -0.25 0.08", "O 80 (GaZn2) 3.51 0.16 0.24", "Ga 33 (4 O) 3.60 0.46 -0.02", "O 131 (InGaZn) 3.62 -0.33 0.08", "O 75 (InGa2) 3.66 0.53 -0.25", "O 120 (InGa2) 3.69 0.14 -0.02", "O 157 (In2GaZn) 3.71 0.41 -0.07", "O 132 (InGaZn) 3.78 0.06 0.28"]}, "initial-state_shifts_in_r²SCAN_of_the_cell's_89_O_other_than_a_hydroxyl's": {"mean_change_from_the_perfect_film_of_the_11_within_4_Å_eV": -0.07, "greatest_eV": {"here": 0.79, "at_the_same_sites_in_the_perfect_film": 0.8}, "number_over_+0.8_eV": {"here": 0, "at_the_same_sites_in_the_perfect_film": 0}}, "rough_addition_to_the_shifts_beside_the_defect_if_it_were_alone,_with_no_background_or_free_carriers,_as_a_point_charge_in_the_film's_calculated_static_permittivity_eV": -0.23, "mean_seconds_for_one_hole_on_16_vCPUs,_with_the_last_two_starting_from_r²SCAN's_orbitals": {"the start in PBEsol": 309, "r²SCAN": 493, "LAK": 556, "HSE06": 2879}, "run_times": ["r²SCAN ground state, with core levels and field gradients, in VASP, 2 runs (162 to 163 atoms): 636 to 717 s each on 16 vCPUs (AMD EPYC, Intel Xeon).", "single points with a core hole in r²SCAN, then LAK, then HSE06, in VASP, 3 runs (163 atoms): 3,675 to 5,338 s each on 16 vCPUs (AMD EPYC).", "LAK ground state, with core levels and field gradients, in VASP (163 atoms): 494 s on 16 vCPUs (AMD EPYC).", "HSE06 ground state, with core levels and field gradients, in VASP (163 atoms): 3,104 s on 16 vCPUs (AMD EPYC)."]}